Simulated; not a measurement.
{"formula": "Hf3In", "space_group": "I4/mmm", "property": "Bader charges", "method": {"name": "r²SCAN, with Bader's analysis of the density", "program": "our DFT code", "known_error": "In our tests on over 100 crystals, our DFT code's and VASP's mean charges of an element differed by 0.01 e in the median, and by about 0.3 e at most, in perchlorates, where our DFT code's match a calculation with all the electrons."}, "notes": ["Sites are numbered by element in the order of the structure's list, and are given only where an element's atoms differ by 0.05 e or more.", "A Bader charge is not an oxidation state: in a salt it's usually smaller, and in an alloy it also counts how the atoms share the space.", "Our own script averages the atoms' charges, and gives any maximum of the density on a bond between two like atoms of a non-metal or metalloid to those atoms.", "Electrons between the atoms, as in an electride, count as an atom's unless the density has a maximum there.", "The values leave out spin–orbit coupling."], "structure": {"cell": {"a": 4.315, "c": 9.355}, "sites": [["Hf", "2a", 0, 0, 0], ["Hf", "4d", 0, 0.5, 0.25], ["In", "2b", 0, 0, 0.5]], "relaxed_in": "r²SCAN", "starting_structure": "a calculated one from the Alexandria database"}, "values": {"mean_charges_e": {"Hf": 0.41, "In": -1.24}, "charges_of_unlike_sites_e": {"Hf1": 0.46, "Hf2": 0.39}, "mean_basin_volumes_Å3": {"Hf": 20.3, "In": 26.3}}, "ground_state": {"method": "r²SCAN", "program": "our DFT code", "energy_above_hull_meV_per_atom": 0, "magnetic_order": "none"}, "run_times": {"this_property": ["Our DFT code, r²SCAN single point with Bader charges (4 atoms, 3,087 k-points): 37 s on 4 vCPUs (AMD EPYC)."]}}